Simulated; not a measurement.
{"formula": "BaRhZn3", "space_group": "Imma", "property": "plasma frequency and Fermi velocity", "method": {"name": "r²SCAN", "program": "The DFT code and BoltzTraP2 26.3.1", "known_error": "In our tests on 28 metals, its plasma frequencies missed the measured ones by 13% in the median and were mostly too high, most of all in the magnets Fe and FeSn, at 1.7 and 2.6 times the measured."}, "notes": ["BoltzTraP2 interpolated the bands from 428 irreducible k-points. The sums over the Fermi surface are at 300 K, without spin–orbit coupling. The plasma frequency is Drude's, unscreened. All electrons are taken to have one mean free path λ, which isn't calculated. Correlations that make electrons heavier are left out."], "structure": {"cell": {"a": 6.637, "b": 9.56, "c": 7.036}, "sites": [["Ba", "4e", 0, 0.25, 0.4208], ["Rh", "4a", 0, 0, 0], ["Zn", "4e", 0, 0.25, 0.928], ["Zn", "8g", 0.25, 0.541, 0.25]], "relaxed_in": "r²SCAN", "starting_structure": "a calculated one from the Open Quantum Materials Database"}, "values": {"plasma_frequency_eV": 3.32, "rms_fermi_velocity_1e5_m_per_s": 4.89, "resistivity_times_mean_free_path_1e-16_ohm_m2": 23.3, "lowest_plasma_frequency_eV": 2.86, "highest_plasma_frequency_eV": 3.89, "resistivity_times_mean_free_path_along_best_axis_1e-16_ohm_m2": 17.4, "resistivity_times_mean_free_path_along_worst_axis_1e-16_ohm_m2": 30.6}, "ground_state": {"method": "r²SCAN", "program": "dft", "energy_above_hull_meV_per_atom": 0, "magnetic_order": "none"}, "notes_on_the_results": {"notes": ["The plasma frequency is 3.89 eV along b, 3.12 along c and 2.86 along a, with a root mean square of 3.32. On their own k-mesh, these sums have 0.39 states per eV and atom at the Fermi level.", "The resistivity times λ is 17.4 × 10⁻¹⁶ Ω m² along b, 25.8 along c and 30.6 along a, with a harmonic mean of 23.3."]}, "run_times": {"this_property": ["r²SCAN single point with band energies (10 atoms, 192 k-points, bands at 64 k-points): 25 s on 4 vCPUs (AMD EPYC).", "r²SCAN single point with band energies, 4 runs (10 atoms, 192 k-points): from 20 s (bands at 171 k-points) to 24 s (bands at 428 k-points) on 16 vCPUs (AMD EPYC), summing to 87 s.", "BoltzTraP2, band interpolation and Boltzmann transport, 3 runs (10 atoms, 5 bands): from 4 s (64 irreducible k-points) to 4 s (428 irreducible k-points) on 4 vCPUs (AMD EPYC), summing to 12 s.", "Together these used 26 vCPU-minutes."]}}